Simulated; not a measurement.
{"formula": "LaHfPd4Al2", "space_group": "P-6m2", "property": "orbital make-up of the electronic states", "method": {"name": "r²SCAN, with Löwdin's projections of the states", "program": "our DFT code", "known_error": "In our tests on 61 crystals, our DFT code and VASP agreed within 0.05 eV on a centre and 1 point on a share nine times in ten, but another choice of orbitals often changes a share by 10 to 60% of itself, and typically moves a centre by 0.1 eV, or by 0.3 for an early metal's d and 0.7 for a metal's p."}, "notes": ["Our DFT code projects the states on free atoms' orbitals, made orthogonal by Löwdin's method, and our own script averages over energy, so counts and shares are approximate.", "A shell's centre is the mean energy of the middle 80% of its filled states, over all its element's atoms, and its marks are the means around their 10% and 90% points. Its count includes its share of the bonds, so a formally empty shell has one too.", "Energies are from the Fermi level, and states are counted down to −12 eV, or −17 for La 5d, Hf 5d and Al 3p. A shell may have gaps between its marks, so its centre is a mean and needn't be a level. Weight in a distant band can pull a mark far out, and the centre too.", "Densities of states are of both spins, and are converged to about 5%, except beside narrow peaks and in dips. Those at the Fermi level are averaged over about 0.1 eV, so beside a steep edge they take in its tail.", "The rest of the states lies in shells that aren't named, such as most elements' outer s, or in no orbital, as between the atoms. Most metals' empty p shells aren't projected on, so their neighbours' counts and shares take in part of that weight.", "The d shell of La is wide enough to take in part of the neighbours' states, so its weight in the filled states and at the Fermi level can be too high.", "The f shell of La is empty in the free atom, so its count is mixed in from other states, and its weight in the filled states and at the Fermi level depends much on the projection.", "These states are calculated without spin–orbit coupling, which would split Hf 5d."], "structure": {"cell": {"a": 4.351, "c": 9.144}, "sites": [["La", "1a", 0, 0, 0], ["Hf", "1d", "1/3", "2/3", 0.5], ["Pd", "2g", 0, 0, 0.3477], ["Pd", "2h", "1/3", "2/3", 0.1961], ["Al", "2i", "2/3", "1/3", 0.2805]], "relaxed_in": "r²SCAN", "starting_structure": "a calculated one from the Open Quantum Materials Database"}, "values": {"filled_shells": {"La 5d": {"electrons_per_atom": 2.0, "centre_eV": -2.37, "lower_mark_eV": -5.5, "upper_mark_eV": -0.3}, "La 4f": {"electrons_per_atom": 0.2, "centre_eV": -2.28, "lower_mark_eV": -4.7, "upper_mark_eV": -0.3}, "Hf 5d": {"electrons_per_atom": 2.8, "centre_eV": -2.84, "lower_mark_eV": -5.8, "upper_mark_eV": -0.4}, "Pd 4d": {"electrons_per_atom": 9.2, "centre_eV": -3.76, "lower_mark_eV": -5.2, "upper_mark_eV": -2.3}, "Al 3p": {"electrons_per_atom": 2.2, "centre_eV": -3.01, "lower_mark_eV": -5.6, "upper_mark_eV": -0.4}}, "states_at_the_fermi_level_per_eV_per_atom": 0.68, "mean_states_per_eV_per_atom_in_ranges_from_the_fermi_level": {"−1.5 to 0 eV": 0.46, "−0.3 to 0 eV": 0.5, "0 to 0.3 eV": 0.74, "0 to 1.5 eV": 0.55}, "shares_at_the_fermi_level_percent": {"Al 3p": 28, "La 5d": 21, "Hf 5d": 18, "Pd 4d": 14, "La 4f": 2, "the rest": 18}, "states_at_the_fermi_level_per_eV_per_atom_of_its_element": {"La 5d": 1.12, "La 4f": 0.095, "Hf 5d": 0.99, "Pd 4d": 0.19, "Al 3p": 0.76}}, "ground_state": {"method": "r²SCAN", "program": "our DFT code", "energy_above_hull_meV_per_atom": 31, "magnetic_order": "none"}, "notes_on_the_results": {"notes": ["Within 1.5 eV of the Fermi level the density of states, per eV and atom and averaged over about 0.1 eV, is highest (0.85) at +0.90 eV. It stays above half of that from +0.43 to +1.18 eV. Within 1.5 eV of the Fermi level it is lowest (0.27) at the lower end of that range."]}, "run_times": {"this_property": ["Our DFT code, r²SCAN single point with density of states (8 atoms, 400 k-points, 2,023-point k-mesh for the density of states): 67 s on 4 vCPUs (AMD EPYC)."]}}